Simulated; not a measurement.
{"formula": "NaBi(SeO4)2", "space_group": "C2/m", "property": "elastic stiffness", "method": {"name": "r²SCAN, from the stresses under strains of about 1% with the atoms relaxed, at 0 K", "program": "dft", "known_error": "In our tests of r²SCAN on semiconductors and insulators without moments, the bulk modulus was typically 6% from the measured one (167 crystals), and the shear modulus 4%, mostly too high (57)."}, "notes": ["The constants are the independent ones, in Voigt's notation, with x along a and y in the plane of a and b.", "The first three moduli are a polycrystal's, as Hill's means of Reuss's and Voigt's bounds, and they give the sound speeds and the Debye temperature. The hydrostatic bulk modulus is a single crystal's, in the limit of zero pressure. The minimum conductivity is Cahill's estimate of what vibrations alone would carry in the same solid fully disordered, at high temperature, and isn't the crystal's.", "An elastically stable crystal can still have unstable vibrations.", "The values leave out spin–orbit coupling.", "The remaining notes are on the crystal's structure and ground state.", "With spin–orbit coupling a gap in r²SCAN is usually too narrow, so it needn't be nearer the real one than the gap without."], "values": {"bulk_modulus_GPa": 26.9, "shear_modulus_GPa": 17.6, "young_modulus_GPa": 43.4, "poisson_ratio": 0.23, "elastically_stable": true, "elastic_constants_GPa": {"C11": 31.8, "C12": 13.2, "C13": 13.6, "C22": 93.4, "C23": 27.0, "C33": 40.0, "C44": 29.4, "C55": 22.0, "C66": 10.2, "C15": 2.6, "C25": 5.4, "C35": 4.5, "C46": 1.3}, "density_g_per_cm3": 4.61, "hydrostatic_bulk_modulus_GPa": 23.4, "bulk_modulus_bounds_GPa": [23.4, 30.3], "shear_modulus_bounds_GPa": [15.5, 19.7], "universal_anisotropy_index": 1.7, "bulk_over_shear_modulus": 1.52, "young_moduli_along_x_y_z_GPa": [26.9, 74.4, 28.7], "linear_compressibilities_along_x_y_z_per_TPa": [24.1, 3.25, 15.4], "longitudinal_sound_speed_km_per_s": 3.31, "transverse_sound_speed_km_per_s": 1.96, "mean_sound_speed_km_per_s": 2.17, "debye_temperature_K": 258, "minimum_lattice_thermal_conductivity_W_per_m_K": 0.64}, "structure": {"cell": {"a": 8.613, "b": 5.729, "c": 7.567, "beta": 90.36}, "sites": [["Na", "2a", 0, 0, 0], ["Bi", "2c", 0, 0, 0.5], ["Se", "4i", 0.364, 0, 0.2518], ["O", "4i", 0.26, 0, 0.0754], ["O", "4i", 0.2669, 0, 0.4408], ["O", "8j", 0.0232, 0.2636, 0.7413]], "relaxed_in": "r²SCAN", "starting_structure": "a calculated one, made by putting other elements into a structure from the Materials Project or the Crystallography Open Database and relaxing it with the learned potential PET-OMat"}, "ground_state": {"method": "r²SCAN", "program": "dft", "energy_above_hull_meV_per_atom": 23, "magnetic_order": "none"}, "notes_on_the_results": {"notes": ["The remaining notes are on the crystal's structure and ground state.", "The crystal lies 23 meV per atom above another structure of this formula, one from OQMD in space group I-4.", "Without spin–orbit coupling, a wide gap in r²SCAN of an oxide of Bi is typically within about 10% of the measured edge of absorption."]}, "run_times": {"this_property": ["r²SCAN relaxation in a fixed cell for the elastic constants, 9 runs (12 atoms, 96 k-points): from 7 s (2 steps) to 22 s (6 steps) on 16 vCPUs (Intel Xeon), summing to 2.3 min."]}}